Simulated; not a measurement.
{"formula": "Cu2PuCl8", "space_group": "P-1", "property": "magnetic ground state among collinear orders", "method": {"name": "r²SCAN+rVV10", "program": "dft", "known_error": "On compounds of Ce, Yb and the actinides in our tests, it told rightly whether a magnet has a net moment or is an antiferromagnet in 29 of 41, and gave moments to 30 of 43 that have no magnetic order."}, "notes": ["The moments are spins alone, and a site's is that within a sphere whose radius is about 0.4 of its atom's shortest bond.", "A label such as Cl2 counts that element's sites, in the structure's order.", "The values with spin–orbit coupling rest on a further run, with no atom moved and the spins started along c. All the others leave it out. A small change in an actinide's spin doesn't show that the coupling matters little.", "r²SCAN binds monovalent Cu in halides too weakly against divalent Cu and the metal, by 0.3 to 0.5 eV for each Cu atom in our tests against measurement. So it makes the real CuCl, CuBr and CuI unstable, and halides with less Cu too stable.", "A partly filled 5f shell has several states in r²SCAN, and a calculation can end in one that is up to 0.1 eV per atom above the lowest, with another gap and another ranking of the magnetic orders. An order of the 5f electrons can distort a crystal far more here than it really does: in our tests it strained a cubic one by 3.5%.", "The moments on plutonium are the spins alone, without the orbital moment, which opposes the spin and is usually as large or larger. The real moments on plutonium, and their order, may be quite different, or they may vanish.", "r²SCAN puts the filled 5f levels of plutonium too high and the empty ones too low, so the real gap may be much wider than r²SCAN's, as it was by 1.5 to 2 eV in our tests of three dioxides."], "caution": "Some of these results are doubtful; see the notes after them.", "values": {"magnetic_order": "ferrimagnetic", "kind_of_order_is_decided_in_this_method": false, "net_moment_μB_per_formula_unit": 2.0, "magnetisation_T": 0.086, "site_moments_μB": {"Cu": -0.57, "Pu": 3.81, "Cl2": -0.07, "Cl4": -0.21, "Cl3": -0.03, "Cl1": -0.09}, "with_spin_orbit": {"sizes_of_spin_moments_μB": {"Cu": 0.56, "Pu": 3.62, "Cl": {"from": 0.02, "to": 0.21}}, "net_spin_moment_μB_per_formula_unit": 1.86}, "without_it_on_the_same_k_points": {"sizes_of_spin_moments_μB": {"Cu": 0.57, "Pu": 3.81, "Cl": {"from": 0.03, "to": 0.21}}, "net_spin_moment_μB_per_formula_unit": 2.0}}, "structure": {"cell": {"a": 6.134, "b": 6.219, "c": 7.373, "alpha": 99.94, "beta": 94.86, "gamma": 99.99}, "sites": [["Cu", "2i", 0.2761, 0.4797, 0.3536], ["Pu", "1a", 0, 0, 0], ["Cl", "2i", 0.0756, 0.7417, 0.6951], ["Cl", "2i", 0.1365, 0.7419, 0.2088], ["Cl", "2i", 0.3836, 0.253, 0.058], ["Cl", "2i", 0.3967, 0.2811, 0.559]], "relaxed_in": "r²SCAN+rVV10", "starting_structure": "a calculated one from the Alexandria database"}, "ground_state": {"method": "r²SCAN+rVV10", "program": "dft", "energy_above_hull_meV_per_atom": 62}, "notes_on_the_results": {"notes": ["By their coarse meshes of k-points, the list's energies can be several meV off.", "The crystal's relaxation began in space group C2/m with 11 atoms in the primitive cell, and didn't keep that symmetry.", "The magnetic order is undecided, since the lowest states are too close to rank with confidence. One of them has opposed spins and no net moment, and the values are for another. Spins are parallel out to 3.29 Å, and opposed in all of the Cu–Pu pairs at 3.66 Å and in none of the Cu–Cu pairs at 4.19 Å. The pairs that Cl bridges at over 140° are Cu–Cl–Pu at 4.92 Å (171°), all opposed.", "This is the lowest state found from 25 collinear starts. The list's distances and energies, per Cu or Pu atom, are from rougher runs with fewer k-points, on one structure from earlier in the search, far from the final one. With the two compared states relaxed and with the full k-points, this state lies 120 meV per Cu or Pu atom below parallel spins. The order that is lowest in the list ends 0.1 meV per Cu or Pu atom above this one. The gap depends on the order: in r²SCAN+rVV10 and on the same k-points, another state, with opposed spins and no net moment, has a gap that is 0.22 eV wider. The list leaves out further states, from +15.2 up.", "This order ends lower than in the list, after a relaxation that strains the crystal by up to 10.7% and shifts atoms by up to 0.81 Å.", "A start with parallel spins that is relaxed from this order's structure ends 7.0 meV per Cu or Pu atom above it. So the larger difference holds a change of structure, and isn't only a coupling of the spins.", "This order would keep the crystal's symmetry, but gains by a distortion that changes it, to which another order led."]}}